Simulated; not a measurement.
{"formula": "La3Ga2Al3", "space_group": "Cmcm", "property": "orbital make-up of the electronic states", "method": {"name": "r²SCAN, with Löwdin's projections of the states", "program": "our DFT code", "known_error": "In our tests on 61 crystals, our DFT code and VASP agreed within 0.05 eV on a centre and 1 point on a share nine times in ten, but another choice of orbitals often changes a share by 10 to 60% of itself, and typically moves a centre by 0.1 eV, or by 0.3 for an early metal's d and 0.7 for a metal's p."}, "notes": ["Our DFT code projects the states on free atoms' orbitals, made orthogonal by Löwdin's method, and our own script averages over energy, so counts and shares are approximate.", "A shell's centre is the mean energy of the middle 80% of its filled states, over all its element's atoms, and its marks are the means around their 10% and 90% points. Its count includes its share of the bonds, so a formally empty shell has one too.", "Energies are from the Fermi level, and states are counted down to −12 eV, or −17 for La 5d, Ga 4s, Ga 4p and Al 3p. A shell may have gaps between its marks, so its centre is a mean and needn't be a level. Weight in a distant band can pull a mark far out, and the centre too.", "Densities of states are of both spins, and are converged to about 5%, except beside narrow peaks and in dips. Those at the Fermi level are averaged over about 0.1 eV, so beside a steep edge they take in its tail.", "The rest of the states lies in shells that aren't named, such as most elements' outer s, or in no orbital, as between the atoms. Most metals' empty p shells aren't projected on, so their neighbours' counts and shares take in part of that weight.", "The d shell of La is wide enough to take in part of the neighbours' states, so its weight in the filled states and at the Fermi level can be too high.", "The f shell of La is empty in the free atom, so its count is mixed in from other states, and its weight in the filled states and at the Fermi level depends much on the projection."], "values": {"filled_shells": {"La 5d": {"electrons_per_atom": 2.1, "centre_eV": -1.52, "lower_mark_eV": -5.5, "upper_mark_eV": -0.2}, "La 4f": {"electrons_per_atom": 0.1, "centre_eV": -1.29, "lower_mark_eV": -4.1, "upper_mark_eV": -0.2}, "Ga 4s": {"electrons_per_atom": 1.0, "centre_eV": -6.56, "lower_mark_eV": -7.8, "upper_mark_eV": -3.3}, "Ga 4p": {"electrons_per_atom": 2.3, "centre_eV": -2.04, "lower_mark_eV": -5.3, "upper_mark_eV": -0.5}, "Al 3p": {"electrons_per_atom": 2.1, "centre_eV": -1.97, "lower_mark_eV": -6.1, "upper_mark_eV": -0.5}}, "states_at_the_fermi_level_per_eV_per_atom": 0.6, "mean_states_per_eV_per_atom_in_ranges_from_the_fermi_level": {"−1.5 to 0 eV": 0.83, "−0.3 to 0 eV": 0.62, "0 to 0.3 eV": 0.51, "0 to 1.5 eV": 0.53}, "shares_at_the_fermi_level_percent": {"La 5d": 62, "Al 3p": 19, "Ga 4p": 10, "La 4f": 4, "Ga 4s": 1, "the rest": 5}, "states_at_the_fermi_level_per_eV_per_atom_of_its_element": {"La 5d": 0.98, "La 4f": 0.06, "Ga 4s": 0.012, "Ga 4p": 0.23, "Al 3p": 0.31}}, "structure": {"cell": {"a": 4.314, "b": 11.82, "c": 16.337}, "sites": [["La", "4c", 0, 0.0521, 0.25], ["La", "8f", 0, 0.351, 0.0931], ["Ga", "8f", 0, 0.3542, 0.6176], ["Al", "4c", 0, 0.774, 0.25], ["Al", "8f", 0, 0.0748, 0.0554]], "relaxed_in": "r²SCAN", "starting_structure": "a calculated one from the Alexandria database"}, "ground_state": {"method": "r²SCAN", "program": "our DFT code", "energy_above_hull_meV_per_atom": 41, "magnetic_order": "none"}, "notes_on_the_results": {"notes": ["Within 1.5 eV of the Fermi level the density of states, per eV and atom and averaged over about 0.1 eV, is highest (1.13) at −0.75 eV. It stays above half of that from −1.58 to +0.08 eV, which reaches beyond those 1.5 eV. Within 1.5 eV of the Fermi level it is lowest (0.32) at +0.95 eV."]}, "run_times": {"this_property": ["Our DFT code, r²SCAN single point with density of states (16 atoms, 243 k-points, 1,024-point k-mesh for the density of states): 65 s on 16 vCPUs (AMD EPYC)."]}}